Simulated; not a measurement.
{"series": "O K edges: added H atoms in amorphous In–Ga–Zn oxide (In:Ga:Zn = 1:4:1)", "what_changes": "the site", "about": "These values are gathered from the members' own records, and the series may have further members that aren't given here. A pair of members is compared in the methods that have both. The methods disagree on it if two put it in opposite orders, each by more than any stated margin, and it's otherwise too close to tell if one is within that margin. Signs are counted likewise. A percentage is null where the mean size is within the margin. Agreement between methods doesn't show that they're right.", "quantities": [{"quantity": "the edge of a hydroxyl's O at charge +1, in eV", "methods_and_checks": ["Plane-wave PAW DFT in VASP 6.6.1, with the potentials In_d, Ga_d_GW, Zn, O and H, at 450 eV, in a periodic amorphous cell of about 72 metal atoms, made self-consistent at the one k-point (¼, ¼, ¼). Each run begins with a rough one in PBEsol, which in a charged cell gives a BRMIX warning, as it starts from neutral atoms. Every run is a single point at a structure that r²SCAN relaxed in our DFT code, in a cell that a learned potential had quenched. A defect's structure is a minimum from a search about one site. It needn't be the lowest there, nor its charge the stable one. The cell has one defect for about 100 O, and a uniform background cancels any charge. Its O are matched to the perfect film's by the least movement, which also names any vacant site, and a distance from the defect is from the nearest of that site and its H. The O K edge is the absorption of X-rays by one O's 1s electron, in the dipole approximation, as the mean of three polarisations. The cell is made self-consistent, without spin, with a whole 1s electron or half of one taken from that O and from the cell, in the meta-GGA r²SCAN or LAK. With that density held, the empty levels are found at four special k-points. A line's energy is its level, plus the cost in total energy of the whole hole in the same functional, plus one constant for each method, which puts crystalline ZnO's highest peak at 537.6 eV, the median of seven published spectra, which span 1.1 eV. Lines are Gaussians, 1 eV wide at half height, and there are no vibrations or excitations of a second electron. Everything is for 528 to 548 eV. The edge is where the cross-section first reaches 0.25 Mb, the mean energy is weighted by it, and a peak is a maximum that stands out by 3% of the highest. An initial-state shift is the depth of r²SCAN's 1s level with no hole, less the mean in the perfect cell. For that, the levels of the half of the atoms that lie furthest from the defect are aligned with the perfect cell's. The O is the hydroxyl's, or at a vacancy the one within 4 Å whose level the vacancy changes most, up or down. It's compared with the O at the same site of the perfect film. A film's spectrum would be the mean over all its O. The initial-state shifts aren't corrected for the charged defect's periodic images or background. In, Ga and Zn count as bonded to O within 2.65, 2.35 and 2.5 Å, and to H within 2.45, 2.2 and 2.25, and H to O within 1.3. At three sites in r²SCAN with a whole hole, a 3×3×3 mesh in place of the four k-points changed the cross-section by 1% on average, and moved the edge and peaks by at most 0.1 eV, though a faint peak can come or go. No larger cell was tried, and no second code has repeated a spectrum. Six measured peaks of crystalline β-Ga₂O₃, In₂O₃ and Mg(OH)₂ were compared with our nearest ones. On the scale that we had fixed beforehand, from the highest peaks of ZnO and MgO, r²SCAN's with a whole hole were 1.0 eV off on average, or 30% of the peaks' spacing, which misses our bar of 15%. That matched different peaks of MgO, so after seeing the spectra we set the scale here on ZnO alone. On it the miss is 0.5 eV (15%) with a whole hole in either functional, which is no fresh test. Half a hole does as well on the oxides, but gives no separate first peak in the hydroxide. The heights weren't checked, and we found no measured spectrum of a film like these or of a defect."], "members": [{"member": "cell 1, site 108, O 138 (InGa)", "r²SCAN, whole hole": 533.96, "r²SCAN, half a hole": 534.15, "LAK, whole hole": 533.93}, {"member": "cell 1, site 158, O 173 (Ga2)", "r²SCAN, whole hole": 534.01, "r²SCAN, half a hole": 534.27, "LAK, whole hole": 533.98}, {"member": "cell 1, site 78, O 90 (GaZn)", "r²SCAN, whole hole": 533.91, "r²SCAN, half a hole": 534.08, "LAK, whole hole": 533.84}, {"member": "cell 1, site 95, O 123 (InGa)", "note": "Its form leaves a lasting rearrangement of the film.", "LAK, whole hole": 533.09}, {"r²SCAN, whole hole": 534.04, "r²SCAN, half a hole": 534.42, "LAK, whole hole": 534.05}, {"member": "cell 2, site 131, O 131 (InGa)", "r²SCAN, whole hole": 533.55, "r²SCAN, half a hole": 533.55, "LAK, whole hole": 533.61}, {"member": "cell 2, site 164, O 154 (InGa2)", "r²SCAN, whole hole": 533.92, "r²SCAN, half a hole": 533.89, "LAK, whole hole": 534.0}, {"member": "cell 2, site 75, O 97 (In2)", "r²SCAN, whole hole": 532.87, "r²SCAN, half a hole": 532.93, "LAK, whole hole": 532.88}, {"member": "cell 3, site 107, O 172 (InGa2)", "r²SCAN, whole hole": 533.74, "r²SCAN, half a hole": 533.69, "LAK, whole hole": 533.76}, {"member": "cell 3, site 129, O 163 (Ga2)", "note": "Its form lies over another that a wider search found at its site.", "r²SCAN, whole hole": 533.96, "r²SCAN, half a hole": 534.08, "LAK, whole hole": 534.05}, {"member": "cell 3, site 134, O 134 (GaZn)", "r²SCAN, whole hole": 533.53, "r²SCAN, half a hole": 533.63, "LAK, whole hole": 533.51}, {"member": "cell 3, site 72, O 133 (In2Ga)", "r²SCAN, whole hole": 533.77, "r²SCAN, half a hole": 533.67, "LAK, whole hole": 533.84}, {"member": "cell 4, site 108, O 109 (Ga2)", "r²SCAN, whole hole": 534.38, "r²SCAN, half a hole": 534.54, "LAK, whole hole": 534.49}, {"member": "cell 4, site 149, O 139 (Ga2)", "r²SCAN, whole hole": 533.69, "r²SCAN, half a hole": 533.74, "LAK, whole hole": 533.68}, {"member": "cell 4, site 159, O 134 (In2Ga)", "note": "Its form lies over another that a wider search found at its site.", "r²SCAN, whole hole": 533.74, "r²SCAN, half a hole": 533.81, "LAK, whole hole": 533.78}, {"member": "cell 5, site 133, O 92 (GaZn)", "r²SCAN, whole hole": 534.0, "r²SCAN, half a hole": 534.06, "LAK, whole hole": 534.06}, {"member": "cell 5, site 136, O 153 (GaZn)", "r²SCAN, whole hole": 534.06, "r²SCAN, half a hole": 534.27, "LAK, whole hole": 534.09}, {"member": "cell 5, site 144, O 156 (InGaZn)", "r²SCAN, whole hole": 533.95, "r²SCAN, half a hole": 533.99, "LAK, whole hole": 534.07}, {"member": "cell 5, site 85, O 85 (InGa)", "r²SCAN, whole hole": 533.55, "r²SCAN, half a hole": 533.89, "LAK, whole hole": 533.41}, {"member": "cell 6, site 126, O 118 (InGa2)", "r²SCAN, whole hole": 534.13, "r²SCAN, half a hole": 534.25, "LAK, whole hole": 534.21}, {"member": "cell 6, site 131, O 113 (InGaZn)", "r²SCAN, whole hole": 534.18, "r²SCAN, half a hole": 534.34, "LAK, whole hole": 534.21}, {"member": "cell 6, site 136, O 94 (InGa)", "note": "Its form leaves a lasting rearrangement of the film.", "r²SCAN, whole hole": 533.65, "r²SCAN, half a hole": 533.75, "LAK, whole hole": 533.66}, {"member": "cell 6, site 145, O 85 (InGaZn)", "r²SCAN, whole hole": 533.78, "r²SCAN, half a hole": 534.0, "LAK, whole hole": 533.67}, {"member": "cell 7, site 128, O 84 (Ga2)", "r²SCAN, whole hole": 533.87, "r²SCAN, half a hole": 534.59, "LAK, whole hole": 533.77}, {"r²SCAN, whole hole": 533.83, "r²SCAN, half a hole": 533.99, "LAK, whole hole": 533.8}, {"member": "cell 7, site 170, O 158 (InGa)", "note": "Its form leaves a lasting rearrangement of the film.", "r²SCAN, whole hole": 533.98, "r²SCAN, half a hole": 534.23, "LAK, whole hole": 533.99}, {"member": "cell 7, site 89, O 92 (InGaZn)", "note": "Its form leaves a lasting rearrangement of the film.", "r²SCAN, whole hole": 533.64, "r²SCAN, half a hole": 533.54, "LAK, whole hole": 533.75}, {"member": "cell 8, site 169, O 125 (InZn)", "r²SCAN, whole hole": 533.64, "r²SCAN, half a hole": 533.94, "LAK, whole hole": 533.58}, {"member": "cell 8, site 73, O 152 (GaZn)", "note": "Its form leaves a lasting rearrangement of the film.", "r²SCAN, whole hole": 533.87, "r²SCAN, half a hole": 534.14, "LAK, whole hole": 533.91}, {"member": "cell 8, site 82, O 82 (Ga2)", "r²SCAN, whole hole": 533.88, "r²SCAN, half a hole": 534.14, "LAK, whole hole": 533.97}, {"member": "cell 8, site 91, O 159 (Ga2)", "r²SCAN, whole hole": 533.97, "r²SCAN, half a hole": 534.11, "LAK, whole hole": 534.06}]}, {"quantity": "the mean energy of a hydroxyl's O at charge +1, in eV", "methods_and_checks": ["Plane-wave PAW DFT in VASP 6.6.1, with the potentials In_d, Ga_d_GW, Zn, O and H, at 450 eV, in a periodic amorphous cell of about 72 metal atoms, made self-consistent at the one k-point (¼, ¼, ¼). Each run begins with a rough one in PBEsol, which in a charged cell gives a BRMIX warning, as it starts from neutral atoms. Every run is a single point at a structure that r²SCAN relaxed in our DFT code, in a cell that a learned potential had quenched. A defect's structure is a minimum from a search about one site. It needn't be the lowest there, nor its charge the stable one. The cell has one defect for about 100 O, and a uniform background cancels any charge. Its O are matched to the perfect film's by the least movement, which also names any vacant site, and a distance from the defect is from the nearest of that site and its H. The O K edge is the absorption of X-rays by one O's 1s electron, in the dipole approximation, as the mean of three polarisations. The cell is made self-consistent, without spin, with a whole 1s electron or half of one taken from that O and from the cell, in the meta-GGA r²SCAN or LAK. With that density held, the empty levels are found at four special k-points. A line's energy is its level, plus the cost in total energy of the whole hole in the same functional, plus one constant for each method, which puts crystalline ZnO's highest peak at 537.6 eV, the median of seven published spectra, which span 1.1 eV. Lines are Gaussians, 1 eV wide at half height, and there are no vibrations or excitations of a second electron. Everything is for 528 to 548 eV. The edge is where the cross-section first reaches 0.25 Mb, the mean energy is weighted by it, and a peak is a maximum that stands out by 3% of the highest. An initial-state shift is the depth of r²SCAN's 1s level with no hole, less the mean in the perfect cell. For that, the levels of the half of the atoms that lie furthest from the defect are aligned with the perfect cell's. The O is the hydroxyl's, or at a vacancy the one within 4 Å whose level the vacancy changes most, up or down. It's compared with the O at the same site of the perfect film. A film's spectrum would be the mean over all its O. The initial-state shifts aren't corrected for the charged defect's periodic images or background. In, Ga and Zn count as bonded to O within 2.65, 2.35 and 2.5 Å, and to H within 2.45, 2.2 and 2.25, and H to O within 1.3. At three sites in r²SCAN with a whole hole, a 3×3×3 mesh in place of the four k-points changed the cross-section by 1% on average, and moved the edge and peaks by at most 0.1 eV, though a faint peak can come or go. No larger cell was tried, and no second code has repeated a spectrum. Six measured peaks of crystalline β-Ga₂O₃, In₂O₃ and Mg(OH)₂ were compared with our nearest ones. On the scale that we had fixed beforehand, from the highest peaks of ZnO and MgO, r²SCAN's with a whole hole were 1.0 eV off on average, or 30% of the peaks' spacing, which misses our bar of 15%. That matched different peaks of MgO, so after seeing the spectra we set the scale here on ZnO alone. On it the miss is 0.5 eV (15%) with a whole hole in either functional, which is no fresh test. Half a hole does as well on the oxides, but gives no separate first peak in the hydroxide. The heights weren't checked, and we found no measured spectrum of a film like these or of a defect."], "members": [{"member": "cell 1, site 108, O 138 (InGa)", "r²SCAN, whole hole": 539.44, "r²SCAN, half a hole": 540.24, "LAK, whole hole": 539.38}, {"member": "cell 1, site 158, O 173 (Ga2)", "r²SCAN, whole hole": 539.75, "r²SCAN, half a hole": 540.54, "LAK, whole hole": 539.75}, {"member": "cell 1, site 78, O 90 (GaZn)", "r²SCAN, whole hole": 539.34, "r²SCAN, half a hole": 540.07, "LAK, whole hole": 539.27}, {"member": "cell 1, site 95, O 123 (InGa)", "note": "Its form leaves a lasting rearrangement of the film.", "r²SCAN, whole hole": 539.81, "r²SCAN, half a hole": 540.59, "LAK, whole hole": 539.81}, {"r²SCAN, whole hole": 539.52, "r²SCAN, half a hole": 540.33, "LAK, whole hole": 539.51}, {"member": "cell 2, site 131, O 131 (InGa)", "r²SCAN, whole hole": 539.81, "r²SCAN, half a hole": 540.53, "LAK, whole hole": 539.82}, {"member": "cell 2, site 164, O 154 (InGa2)", "r²SCAN, whole hole": 539.74, "r²SCAN, half a hole": 540.46, "LAK, whole hole": 539.79}, {"member": "cell 2, site 75, O 97 (In2)", "r²SCAN, whole hole": 538.8, "r²SCAN, half a hole": 539.45, "LAK, whole hole": 538.73}, {"member": "cell 3, site 107, O 172 (InGa2)", "r²SCAN, whole hole": 539.49, "r²SCAN, half a hole": 540.25, "LAK, whole hole": 539.53}, {"member": "cell 3, site 129, O 163 (Ga2)", "note": "Its form lies over another that a wider search found at its site.", "r²SCAN, whole hole": 539.59, "r²SCAN, half a hole": 540.32, "LAK, whole hole": 539.61}, {"member": "cell 3, site 134, O 134 (GaZn)", "r²SCAN, whole hole": 539.52, "r²SCAN, half a hole": 540.17, "LAK, whole hole": 539.49}, {"member": "cell 3, site 72, O 133 (In2Ga)", "r²SCAN, whole hole": 539.29, "r²SCAN, half a hole": 540.0, "LAK, whole hole": 539.29}, {"member": "cell 4, site 108, O 109 (Ga2)", "r²SCAN, half a hole": 540.38, "LAK, whole hole": 539.64}, {"member": "cell 4, site 149, O 139 (Ga2)", "r²SCAN, whole hole": 540.03, "r²SCAN, half a hole": 540.77, "LAK, whole hole": 540.01}, {"member": "cell 4, site 159, O 134 (In2Ga)", "note": "Its form lies over another that a wider search found at its site.", "r²SCAN, whole hole": 539.84, "r²SCAN, half a hole": 540.36, "LAK, whole hole": 539.82}, {"member": "cell 5, site 133, O 92 (GaZn)", "r²SCAN, whole hole": 539.97, "r²SCAN, half a hole": 540.79, "LAK, whole hole": 539.96}, {"member": "cell 5, site 136, O 153 (GaZn)", "r²SCAN, whole hole": 539.8, "r²SCAN, half a hole": 540.59, "LAK, whole hole": 539.78}, {"member": "cell 5, site 144, O 156 (InGaZn)", "r²SCAN, whole hole": 539.53, "r²SCAN, half a hole": 540.27, "LAK, whole hole": 539.56}, {"member": "cell 5, site 85, O 85 (InGa)", "r²SCAN, whole hole": 539.16, "r²SCAN, half a hole": 539.9, "LAK, whole hole": 539.11}, {"member": "cell 6, site 126, O 118 (InGa2)", "r²SCAN, whole hole": 539.73, "r²SCAN, half a hole": 540.45, "LAK, whole hole": 539.76}, {"member": "cell 6, site 131, O 113 (InGaZn)", "r²SCAN, whole hole": 539.45, "r²SCAN, half a hole": 540.21, "LAK, whole hole": 539.43}, {"member": "cell 6, site 136, O 94 (InGa)", "note": "Its form leaves a lasting rearrangement of the film.", "r²SCAN, whole hole": 539.31, "r²SCAN, half a hole": 540.04, "LAK, whole hole": 539.26}, {"member": "cell 6, site 145, O 85 (InGaZn)", "r²SCAN, whole hole": 539.46, "r²SCAN, half a hole": 540.2, "LAK, whole hole": 539.39}, {"member": "cell 7, site 128, O 84 (Ga2)", "r²SCAN, whole hole": 539.42, "r²SCAN, half a hole": 540.19, "LAK, whole hole": 539.33}, {"r²SCAN, whole hole": 539.94, "r²SCAN, half a hole": 540.65, "LAK, whole hole": 539.93}, {"member": "cell 7, site 170, O 158 (InGa)", "note": "Its form leaves a lasting rearrangement of the film.", "r²SCAN, whole hole": 539.1, "r²SCAN, half a hole": 539.87, "LAK, whole hole": 539.05}, {"member": "cell 7, site 89, O 92 (InGaZn)", "note": "Its form leaves a lasting rearrangement of the film.", "r²SCAN, whole hole": 539.65, "r²SCAN, half a hole": 540.42, "LAK, whole hole": 539.69}, {"member": "cell 8, site 169, O 125 (InZn)", "r²SCAN, whole hole": 539.14, "r²SCAN, half a hole": 539.96, "LAK, whole hole": 539.1}, {"member": "cell 8, site 73, O 152 (GaZn)", "note": "Its form leaves a lasting rearrangement of the film.", "r²SCAN, whole hole": 539.41, "r²SCAN, half a hole": 540.31, "LAK, whole hole": 539.37}, {"member": "cell 8, site 82, O 82 (Ga2)", "r²SCAN, whole hole": 539.56, "r²SCAN, half a hole": 540.29, "LAK, whole hole": 539.6}, {"member": "cell 8, site 91, O 159 (Ga2)", "r²SCAN, whole hole": 539.33, "r²SCAN, half a hole": 540.08, "LAK, whole hole": 539.33}]}, {"quantity": "the change from the perfect film in the edge of a hydroxyl's O at charge +1, in eV", "methods_and_checks": ["Plane-wave PAW DFT in VASP 6.6.1, with the potentials In_d, Ga_d_GW, Zn, O and H, at 450 eV, in a periodic amorphous cell of about 72 metal atoms, made self-consistent at the one k-point (¼, ¼, ¼). Each run begins with a rough one in PBEsol, which in a charged cell gives a BRMIX warning, as it starts from neutral atoms. Every run is a single point at a structure that r²SCAN relaxed in our DFT code, in a cell that a learned potential had quenched. A defect's structure is a minimum from a search about one site. It needn't be the lowest there, nor its charge the stable one. The cell has one defect for about 100 O, and a uniform background cancels any charge. Its O are matched to the perfect film's by the least movement, which also names any vacant site, and a distance from the defect is from the nearest of that site and its H. The O K edge is the absorption of X-rays by one O's 1s electron, in the dipole approximation, as the mean of three polarisations. The cell is made self-consistent, without spin, with a whole 1s electron or half of one taken from that O and from the cell, in the meta-GGA r²SCAN or LAK. With that density held, the empty levels are found at four special k-points. A line's energy is its level, plus the cost in total energy of the whole hole in the same functional, plus one constant for each method, which puts crystalline ZnO's highest peak at 537.6 eV, the median of seven published spectra, which span 1.1 eV. Lines are Gaussians, 1 eV wide at half height, and there are no vibrations or excitations of a second electron. Everything is for 528 to 548 eV. The edge is where the cross-section first reaches 0.25 Mb, the mean energy is weighted by it, and a peak is a maximum that stands out by 3% of the highest. An initial-state shift is the depth of r²SCAN's 1s level with no hole, less the mean in the perfect cell. For that, the levels of the half of the atoms that lie furthest from the defect are aligned with the perfect cell's. The O is the hydroxyl's, or at a vacancy the one within 4 Å whose level the vacancy changes most, up or down. It's compared with the O at the same site of the perfect film. A film's spectrum would be the mean over all its O. The initial-state shifts aren't corrected for the charged defect's periodic images or background. In, Ga and Zn count as bonded to O within 2.65, 2.35 and 2.5 Å, and to H within 2.45, 2.2 and 2.25, and H to O within 1.3. At three sites in r²SCAN with a whole hole, a 3×3×3 mesh in place of the four k-points changed the cross-section by 1% on average, and moved the edge and peaks by at most 0.1 eV, though a faint peak can come or go. No larger cell was tried, and no second code has repeated a spectrum. Six measured peaks of crystalline β-Ga₂O₃, In₂O₃ and Mg(OH)₂ were compared with our nearest ones. On the scale that we had fixed beforehand, from the highest peaks of ZnO and MgO, r²SCAN's with a whole hole were 1.0 eV off on average, or 30% of the peaks' spacing, which misses our bar of 15%. That matched different peaks of MgO, so after seeing the spectra we set the scale here on ZnO alone. On it the miss is 0.5 eV (15%) with a whole hole in either functional, which is no fresh test. Half a hole does as well on the oxides, but gives no separate first peak in the hydroxide. The heights weren't checked, and we found no measured spectrum of a film like these or of a defect."], "members": [{"member": "cell 1, site 108, O 138 (InGa)", "r²SCAN, whole hole": 2.17, "r²SCAN, half a hole": 2.33, "LAK, whole hole": 2.18}, {"member": "cell 1, site 158, O 173 (Ga2)", "r²SCAN, whole hole": 1.71, "r²SCAN, half a hole": 1.83, "LAK, whole hole": 1.7}, {"member": "cell 1, site 78, O 90 (GaZn)", "r²SCAN, whole hole": 2.02, "r²SCAN, half a hole": 2.23, "LAK, whole hole": 2.01}, {"member": "cell 1, site 95, O 123 (InGa)", "note": "Its form leaves a lasting rearrangement of the film.", "r²SCAN, whole hole": 1.43, "r²SCAN, half a hole": 1.64, "LAK, whole hole": 1.56}, {"r²SCAN, whole hole": 1.64, "r²SCAN, half a hole": 1.88, "LAK, whole hole": 1.69}, {"member": "cell 2, site 131, O 131 (InGa)", "r²SCAN, whole hole": 2.3, "r²SCAN, half a hole": 2.22, "LAK, whole hole": 2.37}, {"member": "cell 2, site 164, O 154 (InGa2)", "r²SCAN, whole hole": 2.0, "r²SCAN, half a hole": 2.08, "LAK, whole hole": 2.11}, {"member": "cell 2, site 75, O 97 (In2)", "r²SCAN, whole hole": 1.65, "r²SCAN, half a hole": 1.79, "LAK, whole hole": 1.71}, {"member": "cell 3, site 107, O 172 (InGa2)", "r²SCAN, whole hole": 1.49, "r²SCAN, half a hole": 1.46, "LAK, whole hole": 1.59}, {"member": "cell 3, site 129, O 163 (Ga2)", "note": "Its form lies over another that a wider search found at its site.", "r²SCAN, whole hole": 1.96, "r²SCAN, half a hole": 2.03, "LAK, whole hole": 2.05}, {"member": "cell 3, site 134, O 134 (GaZn)", "r²SCAN, whole hole": 2.08, "r²SCAN, half a hole": 2.3, "LAK, whole hole": 2.13}, {"member": "cell 3, site 72, O 133 (In2Ga)", "r²SCAN, whole hole": 2.11, "r²SCAN, half a hole": 2.12, "LAK, whole hole": 2.23}, {"member": "cell 4, site 108, O 109 (Ga2)", "r²SCAN, whole hole": 1.4, "r²SCAN, half a hole": 1.48, "LAK, whole hole": 1.51}, {"member": "cell 4, site 149, O 139 (Ga2)", "r²SCAN, whole hole": 1.16, "r²SCAN, half a hole": 1.18, "LAK, whole hole": 1.23}, {"member": "cell 4, site 159, O 134 (In2Ga)", "note": "Its form lies over another that a wider search found at its site.", "r²SCAN, whole hole": 2.42, "r²SCAN, half a hole": 2.56, "LAK, whole hole": 2.52}, {"member": "cell 5, site 133, O 92 (GaZn)", "r²SCAN, whole hole": 1.8, "r²SCAN, half a hole": 1.87, "LAK, whole hole": 1.89}, {"member": "cell 5, site 136, O 153 (GaZn)", "r²SCAN, whole hole": 2.01, "r²SCAN, half a hole": 2.01, "LAK, whole hole": 2.13}, {"member": "cell 5, site 144, O 156 (InGaZn)", "r²SCAN, whole hole": 2.0, "r²SCAN, half a hole": 2.11, "LAK, whole hole": 2.11}, {"member": "cell 5, site 85, O 85 (InGa)", "r²SCAN, whole hole": 1.88, "r²SCAN, half a hole": 2.34, "LAK, whole hole": 1.77}, {"member": "cell 6, site 126, O 118 (InGa2)", "r²SCAN, whole hole": 1.9, "r²SCAN, half a hole": 1.98, "LAK, whole hole": 2.03}, {"member": "cell 6, site 131, O 113 (InGaZn)", "r²SCAN, half a hole": 2.39, "LAK, whole hole": 2.37}, {"member": "cell 6, site 136, O 94 (InGa)", "note": "Its form leaves a lasting rearrangement of the film.", "r²SCAN, whole hole": 1.88, "r²SCAN, half a hole": 2.07, "LAK, whole hole": 1.98}, {"member": "cell 6, site 145, O 85 (InGaZn)", "r²SCAN, whole hole": 2.24, "r²SCAN, half a hole": 2.54, "LAK, whole hole": 2.17}, {"member": "cell 7, site 128, O 84 (Ga2)", "r²SCAN, whole hole": 1.82, "r²SCAN, half a hole": 2.6, "LAK, whole hole": 1.81}, {"r²SCAN, whole hole": 1.3, "r²SCAN, half a hole": 1.46, "LAK, whole hole": 1.42}, {"member": "cell 7, site 170, O 158 (InGa)", "note": "Its form leaves a lasting rearrangement of the film.", "r²SCAN, whole hole": 2.2, "r²SCAN, half a hole": 2.4}, {"member": "cell 7, site 89, O 92 (InGaZn)", "note": "Its form leaves a lasting rearrangement of the film.", "r²SCAN, whole hole": 1.34, "r²SCAN, half a hole": 1.35, "LAK, whole hole": 1.43}, {"member": "cell 8, site 169, O 125 (InZn)", "r²SCAN, whole hole": 1.18, "r²SCAN, half a hole": 1.45, "LAK, whole hole": 1.17}, {"member": "cell 8, site 73, O 152 (GaZn)", "note": "Its form leaves a lasting rearrangement of the film.", "r²SCAN, whole hole": 2.25, "r²SCAN, half a hole": 2.39, "LAK, whole hole": 2.38}, {"member": "cell 8, site 82, O 82 (Ga2)", "r²SCAN, whole hole": 1.56, "r²SCAN, half a hole": 1.65, "LAK, whole hole": 1.69}, {"member": "cell 8, site 91, O 159 (Ga2)", "r²SCAN, whole hole": 1.74, "r²SCAN, half a hole": 1.69, "LAK, whole hole": 1.85}]}, {"quantity": "the change from the perfect film in the mean energy of a hydroxyl's O at charge +1, in eV", "methods_and_checks": ["Plane-wave PAW DFT in VASP 6.6.1, with the potentials In_d, Ga_d_GW, Zn, O and H, at 450 eV, in a periodic amorphous cell of about 72 metal atoms, made self-consistent at the one k-point (¼, ¼, ¼). Each run begins with a rough one in PBEsol, which in a charged cell gives a BRMIX warning, as it starts from neutral atoms. Every run is a single point at a structure that r²SCAN relaxed in our DFT code, in a cell that a learned potential had quenched. A defect's structure is a minimum from a search about one site. It needn't be the lowest there, nor its charge the stable one. The cell has one defect for about 100 O, and a uniform background cancels any charge. Its O are matched to the perfect film's by the least movement, which also names any vacant site, and a distance from the defect is from the nearest of that site and its H. The O K edge is the absorption of X-rays by one O's 1s electron, in the dipole approximation, as the mean of three polarisations. The cell is made self-consistent, without spin, with a whole 1s electron or half of one taken from that O and from the cell, in the meta-GGA r²SCAN or LAK. With that density held, the empty levels are found at four special k-points. A line's energy is its level, plus the cost in total energy of the whole hole in the same functional, plus one constant for each method, which puts crystalline ZnO's highest peak at 537.6 eV, the median of seven published spectra, which span 1.1 eV. Lines are Gaussians, 1 eV wide at half height, and there are no vibrations or excitations of a second electron. Everything is for 528 to 548 eV. The edge is where the cross-section first reaches 0.25 Mb, the mean energy is weighted by it, and a peak is a maximum that stands out by 3% of the highest. An initial-state shift is the depth of r²SCAN's 1s level with no hole, less the mean in the perfect cell. For that, the levels of the half of the atoms that lie furthest from the defect are aligned with the perfect cell's. The O is the hydroxyl's, or at a vacancy the one within 4 Å whose level the vacancy changes most, up or down. It's compared with the O at the same site of the perfect film. A film's spectrum would be the mean over all its O. The initial-state shifts aren't corrected for the charged defect's periodic images or background. In, Ga and Zn count as bonded to O within 2.65, 2.35 and 2.5 Å, and to H within 2.45, 2.2 and 2.25, and H to O within 1.3. At three sites in r²SCAN with a whole hole, a 3×3×3 mesh in place of the four k-points changed the cross-section by 1% on average, and moved the edge and peaks by at most 0.1 eV, though a faint peak can come or go. No larger cell was tried, and no second code has repeated a spectrum. Six measured peaks of crystalline β-Ga₂O₃, In₂O₃ and Mg(OH)₂ were compared with our nearest ones. On the scale that we had fixed beforehand, from the highest peaks of ZnO and MgO, r²SCAN's with a whole hole were 1.0 eV off on average, or 30% of the peaks' spacing, which misses our bar of 15%. That matched different peaks of MgO, so after seeing the spectra we set the scale here on ZnO alone. On it the miss is 0.5 eV (15%) with a whole hole in either functional, which is no fresh test. Half a hole does as well on the oxides, but gives no separate first peak in the hydroxide. The heights weren't checked, and we found no measured spectrum of a film like these or of a defect."], "members": [{"member": "cell 1, site 108, O 138 (InGa)", "r²SCAN, whole hole": 0.9, "r²SCAN, half a hole": 1.34, "LAK, whole hole": 0.9}, {"member": "cell 1, site 158, O 173 (Ga2)", "r²SCAN, whole hole": 0.64, "r²SCAN, half a hole": 1.03, "LAK, whole hole": 0.66}, {"member": "cell 1, site 78, O 90 (GaZn)", "r²SCAN, whole hole": 0.95, "r²SCAN, half a hole": 1.41, "LAK, whole hole": 0.91}, {"member": "cell 1, site 95, O 123 (InGa)", "note": "Its form leaves a lasting rearrangement of the film.", "r²SCAN, whole hole": 1.41, "r²SCAN, half a hole": 1.93, "LAK, whole hole": 1.44}, {"r²SCAN, whole hole": 0.48, "r²SCAN, half a hole": 0.86, "LAK, whole hole": 0.48}, {"member": "cell 2, site 131, O 131 (InGa)", "r²SCAN, whole hole": 1.49, "r²SCAN, half a hole": 1.99, "LAK, whole hole": 1.55}, {"member": "cell 2, site 164, O 154 (InGa2)", "r²SCAN, whole hole": 1.14, "r²SCAN, half a hole": 1.48, "LAK, whole hole": 1.19}, {"member": "cell 2, site 75, O 97 (In2)", "r²SCAN, whole hole": 0.29, "LAK, whole hole": 0.24}, {"member": "cell 3, site 107, O 172 (InGa2)", "r²SCAN, whole hole": 0.83, "r²SCAN, half a hole": 1.16, "LAK, whole hole": 0.89}, {"member": "cell 3, site 129, O 163 (Ga2)", "note": "Its form lies over another that a wider search found at its site.", "r²SCAN, whole hole": 0.94, "r²SCAN, half a hole": 1.38, "LAK, whole hole": 1.0}, {"member": "cell 3, site 134, O 134 (GaZn)", "r²SCAN, whole hole": 0.97, "r²SCAN, half a hole": 1.51, "LAK, whole hole": 0.97}, {"member": "cell 3, site 72, O 133 (In2Ga)", "r²SCAN, whole hole": 0.82, "r²SCAN, half a hole": 1.26, "LAK, whole hole": 0.83}, {"member": "cell 4, site 108, O 109 (Ga2)", "r²SCAN, whole hole": 0.82, "r²SCAN, half a hole": 1.08, "LAK, whole hole": 0.84}, {"LAK, whole hole": 0.8}, {"member": "cell 4, site 149, O 139 (Ga2)", "r²SCAN, whole hole": 0.61, "r²SCAN, half a hole": 0.89, "LAK, whole hole": 0.61}, {"member": "cell 4, site 159, O 134 (In2Ga)", "note": "Its form lies over another that a wider search found at its site.", "r²SCAN, whole hole": 1.09, "r²SCAN, half a hole": 1.49, "LAK, whole hole": 1.05}, {"member": "cell 5, site 133, O 92 (GaZn)", "r²SCAN, whole hole": 1.44, "r²SCAN, half a hole": 1.86, "LAK, whole hole": 1.47}, {"member": "cell 5, site 136, O 153 (GaZn)", "r²SCAN, whole hole": 0.97, "r²SCAN, half a hole": 1.44, "LAK, whole hole": 1.04}, {"member": "cell 5, site 144, O 156 (InGaZn)", "r²SCAN, whole hole": 1.0, "r²SCAN, half a hole": 1.4, "LAK, whole hole": 1.04}, {"member": "cell 5, site 85, O 85 (InGa)", "r²SCAN, whole hole": 1.11, "r²SCAN, half a hole": 1.54, "LAK, whole hole": 1.07}, {"member": "cell 6, site 126, O 118 (InGa2)", "r²SCAN, whole hole": 0.97, "r²SCAN, half a hole": 1.35, "LAK, whole hole": 1.0}, {"member": "cell 6, site 131, O 113 (InGaZn)", "r²SCAN, whole hole": 1.02, "r²SCAN, half a hole": 1.43, "LAK, whole hole": 1.03}, {"member": "cell 6, site 136, O 94 (InGa)", "note": "Its form leaves a lasting rearrangement of the film.", "r²SCAN, whole hole": 0.86, "r²SCAN, half a hole": 1.27, "LAK, whole hole": 0.88}, {"member": "cell 6, site 145, O 85 (InGaZn)", "r²SCAN, whole hole": 0.89, "r²SCAN, half a hole": 1.31, "LAK, whole hole": 0.87}, {"member": "cell 7, site 128, O 84 (Ga2)", "r²SCAN, whole hole": 0.81, "r²SCAN, half a hole": 1.23, "LAK, whole hole": 0.78}, {"r²SCAN, whole hole": 0.75, "r²SCAN, half a hole": 1.04, "LAK, whole hole": 0.76}, {"member": "cell 7, site 170, O 158 (InGa)", "note": "Its form leaves a lasting rearrangement of the film.", "r²SCAN, whole hole": 0.39, "r²SCAN, half a hole": 0.83, "LAK, whole hole": 0.39}, {"member": "cell 7, site 89, O 92 (InGaZn)", "note": "Its form leaves a lasting rearrangement of the film.", "r²SCAN, whole hole": 0.97, "r²SCAN, half a hole": 1.28, "LAK, whole hole": 1.01}, {"member": "cell 8, site 169, O 125 (InZn)", "r²SCAN, whole hole": 0.61, "r²SCAN, half a hole": 1.03, "LAK, whole hole": 0.62}, {"member": "cell 8, site 73, O 152 (GaZn)", "note": "Its form leaves a lasting rearrangement of the film.", "r²SCAN, whole hole": 0.95, "r²SCAN, half a hole": 1.57, "LAK, whole hole": 0.98}, {"member": "cell 8, site 82, O 82 (Ga2)", "r²SCAN, whole hole": 0.86, "r²SCAN, half a hole": 1.19, "LAK, whole hole": 0.91}, {"member": "cell 8, site 91, O 159 (Ga2)", "r²SCAN, whole hole": 0.53, "r²SCAN, half a hole": 0.88, "LAK, whole hole": 0.55}]}]}